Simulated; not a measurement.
{"formula": "YO(NO3)", "space_group": "Pcca", "property": "lattice thermal conductivity", "of": {"temperature_K": 600}, "method": {"name": "the phonons' Boltzmann equation with three-phonon, four-phonon and isotope scattering, and wave-like tunnelling between branches, on forces from r²SCAN+rVV10", "program": "The DFT code, phono3py 4.13 and FourPhonon 1.3, with our own scripts for the force constants", "known_error": "In our tests near 300 K, some in PBEsol, crystals that were too anharmonic for this method or had imaginary modes came out at 0.3 to 4 times the measured value."}, "notes": ["The crystal is taken as perfectly ordered, and any mixing of its elements on one kind of site, as in a solid solution, would usually lower the conductivity, and greatly if their masses differ widely.", "An element's sites are numbered in the order in which the structure lists them.", "Wavevectors q are in the reciprocal axes of the conventional cell.", "The remaining notes are on the crystal's structure and ground state.", "The gap in r²SCAN+rVV10 is typically 20 to 30% too narrow, by our tests."], "caution": "Some of these results are doubtful; see the notes after them.", "values": {"conductivity_W_per_m_K": null}, "structure": {"cell": {"a": 5.449, "b": 9.186, "c": 5.45}, "sites": [["Y", "4c", 0, 0.1228, 0.25], ["N", "4c", 0, 0.6435, 0.25], ["O", "4c", 0, 0.5136, 0.25], ["O", "4d", 0.25, 0, 0.0105], ["O", "8f", 0.1404, 0.2823, 0.8926]], "relaxed_in": "r²SCAN+rVV10", "starting_structure": "a calculated one from the Alexandria database"}, "ground_state": {"method": "r²SCAN+rVV10", "program": "dft", "energy_above_hull_meV_per_atom": 0, "magnetic_order": "none"}, "notes_on_the_results": {"notes": ["The conductivity isn't settled, since the calculation gives its phonons a mean width of 11.4% of their frequencies, which is too wide for the method, whose limit is 8%. That width may be the method's error, since the crystal has stiff bonds, with phonons up to 1661 cm⁻¹, and where such bonds swing, as in a molecular ion, this method can overstate four-phonon scattering. Without four-phonon scattering, whose calculated rates are unsure once they are so high, the mean width would be 2.7%. The fitted force constants give no imaginary phonon.", "Much of the heat would pass by tunnelling between modes, which this method overestimates in a crystal of weakly bound layers, chains or molecules. The solution itself came to 1.72 W/(m K), as a mean over directions. That and the figures below may be far off, and count as no values. In our tests, crystals that were too anharmonic mostly came out at 0.4 to 0.9 times their measured conductivities, but CuI at 4 times. The force constants were fitted to the forces in 58 randomly displaced supercells, with Born charges found by perturbation theory with r²SCAN.", "By direction, the solution came to 2.08 W/(m K) along a, 0.87 along b and 2.22 along c. The lowest isn't settled, since much of it is tunnelling between modes, which this method overestimates across weakly bound layers or chains.", "The heat capacity is 3.10 MJ/(m³ K). In displacements as large as classical thermal motion's, the cubic forces are 18% of the harmonic ones. The strongest bonds set that figure, which says little of a loosely held atom. Over all the modes, most of which carry little heat, the phonons' widths are on average 11.4% of their frequencies, and would be 2.7% without four-phonon scattering. Four-phonon collisions make 26% of the scattering of those that carry the heat.", "Half of the heat is carried by phonons below 116 cm⁻¹, and nine tenths below 495, in a spectrum that reaches 1661 and whose widest gap runs from 1262 to 1571. Half is carried by free paths of over 2.1 nm, in modes that hold 2.6% of the heat capacity. Half is carried by phonons that are faster than 3.1 km/s, and half by those that live longer than 0.62 ps. These medians follow whichever modes still carry the heat, so more scattering can raise them.", "By frequency, in steps of 100 cm⁻¹ from zero, the shares of the heat are 47, 12, 5, 9, 19 and 8%, with 1% above 600. By branch, counted from the lowest at each wavevector, the first 6 carry 16, 16, 14, 2, 1 and 1%, and the other 66 together 50%.", "These are the 8 modes with the largest shares of the heat on this mesh of 245 wavevectors, each with its number of equivalent wavevectors, its frequency, speed and lifetime, and their joint share: branch 3 at q = (1/7, 0, 0), ×2, 56 cm⁻¹, 6.0 km/s, 3.9 ps, 2.9%; branch 3 at q = (0, 0, 1/7), ×2, 56 cm⁻¹, 6.0 km/s, 3.2 ps, 2.4%; branch 3 at q = (0, 1/5, 0), ×2, 30 cm⁻¹, 3.8 km/s, 8.6 ps, 2.0%; branch 3 at q = (1/7, 1/5, 0), ×4, 63 cm⁻¹, 5.2 km/s, 2.1 ps, 1.9%; branch 2 at q = (1/7, 1/5, 1/7), ×8, 53 cm⁻¹, 3.5 km/s, 2.4 ps, 1.8%; branch 2 at q = (1/7, 0, 0), ×2, 32 cm⁻¹, 3.6 km/s, 6.7 ps, 1.8%; branch 2 at q = (1/7, 0, 1/7), ×4, 49 cm⁻¹, 3.7 km/s, 3.7 ps, 1.8%; branch 3 at q = (0, 1/5, 1/7), ×4, 60 cm⁻¹, 5.2 km/s, 1.7 ps, 1.6%. The modes nearest Γ also stand for the longer waves that the mesh misses, so their shares, and those of the lowest frequencies, depend on the mesh. The four-phonon rates are sampled at random, so the lifetime and share of a mode that is scattered mostly that way can be far off.", "It would be 54% higher without four-phonon scattering, 1% higher with one isotope of each element, and the same by relaxation times, which treat every collision as resisting the flow. The rise without four-phonon scattering is more than those collisions' share suggests, partly since it rests on modes with little other scattering, which are sampled coarsely. Tunnelling between modes gives 32% of it, or 0.55 W/(m K), which is left out of the shares of the heat above. Our own correction for the longest sound waves, which phono3py's mesh samples poorly, gives 7% of the conductivity. In grains of 100 nm, whose walls scatter every phonon, it is 1.65 W/(m K), or 96% as much. That includes 0.55 W/(m K) of tunnelling, which was calculated again with the walls' scattering added to the modes' widths. Of the heat in those grains, tunnelling aside, half is carried below 146 cm⁻¹ and nine tenths below 497, and the lowest three branches carry 44%. Tunnelling isn't calculated again for the mean values without four-phonon scattering and with one isotope of each element, but is held at 0.55 W/(m K).", "By the fitted force constants, the lowest optical mode at Γ is 62 cm⁻¹, with 86% of its kinetic energy on O (84% on O1); and the lowest mode of the waves that double the cell, at q = (0, 1/2, 0), is 37 cm⁻¹, moving the atoms mostly along c, with 63% of its kinetic energy on Y and 32% on O (17% on O3 and 11% on O2). Under 40 cm⁻¹ the fit can be off by tens of cm⁻¹, and can hide a weak instability. A mode can be low because its atoms are heavy, so these shares needn't show which atom is held most loosely.", "At 600 K its phonons are strongly damped. Heat then also shifts their frequencies, which is left out, and can change the value by a third or more. The widths and the four-phonon share may be too high, and the conductivity too low, since the crystal has stiff bonds, with phonons up to 1661 cm⁻¹, and where such bonds swing, as in a molecular ion, this method can overstate four-phonon scattering.", "A separate calculation of its harmonic spectrum, by frozen waves, found no imaginary mode at its own wavevectors.", "The remaining notes are on the crystal's structure and ground state.", "The crystal's relaxation moved far from the starting structure.", "Only estimates put some other structures of this formula higher, so one may still be lower. They rest partly on a stored DFT result in the DFT code's r²SCAN, shifted by a fit to the scale of the DFT code's r²SCAN+rVV10, and partly on a structure that a learned potential relaxed, and DFT didn't."]}, "run_times": {"this_property": ["Drawing of randomly displaced supercells: 2 s on 4 vCPUs (AMD EPYC).", "r²SCAN+rVV10 single point, 62 runs: from 5 s (72 atoms, 4 k-points) to 23 s (120 atoms, 2×2×2 k-mesh) on 16 vCPUs (AMD EPYC), summing to 12 min.", "r²SCAN DFPT permittivity and Born charges with their ground state (24 atoms, 36 k-points, further k-points of its own for the field's response): 15 s on 16 vCPUs (AMD EPYC).", "phono3py and FourPhonon, phonon Boltzmann transport with three-phonon scattering and randomly sampled four-phonon processes, after a fit of force constants to given forces (24 atoms, 245 three-phonon q-points): 4.9 min on 16 vCPUs (AMD EPYC).", "Together these used 4.5 vCPU-hours."]}}